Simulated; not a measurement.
{"formula": "Sr5V3O12F", "space_group": "P6_3/m", "property": "elastic stiffness", "method": {"name": "r²SCAN, from the stresses under strains of about 1% with the atoms relaxed, at 0 K", "program": "dft", "known_error": "In our tests of r²SCAN on semiconductors and insulators without moments, the bulk modulus was typically 6% from the measured one (167 crystals), and the shear modulus 4%, mostly too high (57)."}, "notes": ["The constants are the independent ones, in Voigt's notation, with x along a and y in the plane of a and b.", "The first three moduli are a polycrystal's, as Hill's means of Reuss's and Voigt's bounds, and they give the sound speeds and the Debye temperature. The hydrostatic bulk modulus is a single crystal's, in the limit of zero pressure. The minimum conductivity is Cahill's estimate of what vibrations alone would carry in the same solid fully disordered, at high temperature, and isn't the crystal's.", "An elastically stable crystal can still have unstable vibrations.", "The remaining notes are on the crystal's structure and ground state.", "In our tests on thirteen oxides of pentavalent V, the gap in r²SCAN was from 13% narrower than the measured one to 30% wider, and more often wider."], "structure": {"cell": {"a": 10.008, "c": 7.43}, "sites": [["Sr", "4f", "1/3", "2/3", 0.0011], ["Sr", "6h", 0.0097, 0.2494, 0.25], ["V", "6h", 0.3991, 0.3678, 0.25], ["O", "6h", 0.1656, 0.6825, 0.25], ["O", "6h", 0.5297, 0.1268, 0.25], ["O", "12i", 0.0918, 0.3411, 0.5675], ["F", "2a", 0, 0, 0.25]], "relaxed_in": "r²SCAN", "starting_structure": "a calculated one from the Materials Project"}, "values": {"bulk_modulus_GPa": 76.1, "shear_modulus_GPa": 34.3, "young_modulus_GPa": 89.4, "poisson_ratio": 0.3, "elastically_stable": true, "elastic_constants_GPa": {"C11": 119, "C12": 47.2, "C13": 51.2, "C33": 152, "C44": 28.7}, "density_g_per_cm3": 4.13, "hydrostatic_bulk_modulus_GPa": 75.6, "bulk_modulus_bounds_GPa": [75.6, 76.7], "shear_modulus_bounds_GPa": [33.8, 34.8], "universal_anisotropy_index": 0.16, "bulk_over_shear_modulus": 2.22, "young_moduli_along_x_y_z_GPa": [93.3, 93.3, 121], "linear_compressibilities_along_x_y_z_per_TPa": [5.03, 5.03, 3.19], "longitudinal_sound_speed_km_per_s": 5.43, "transverse_sound_speed_km_per_s": 2.88, "mean_sound_speed_km_per_s": 3.22, "debye_temperature_K": 386, "minimum_lattice_thermal_conductivity_W_per_m_K": 1.0}, "measured": ["Measured: Young's modulus 120 GPa (single crystal)."], "ground_state": {"method": "r²SCAN", "program": "dft", "energy_above_hull_meV_per_atom": 0, "magnetic_order": "none"}, "run_times": {"this_property": ["r²SCAN relaxation in a fixed cell for the elastic constants, 5 runs (42 atoms, 36 k-points): from 18 s (3 steps) to 73 s (5 steps) on 16 vCPUs (AMD EPYC), summing to 3.8 min."]}}